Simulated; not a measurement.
{"formula": "RbTmO2", "space_group": "R-3m", "property": "point defect", "of": {"defect": "interstitial Rb"}, "method": {"name": "HSE06 supercell at one k-point, with the atoms held where r²SCAN left them after a search in PBEsol, and corrected for its size", "program": "VASP 6.6.1, with our DFT code for the band gap and the permittivities, and pydefect 0.10.1 for the correction"}, "notes": ["Charges from +1 to −1 were calculated, in a supercell of 48 atoms whose images lie 9.6 Å apart. There, at one mean-value k-point, away from Γ, VASP relaxed six defect structures with PBEsol, and then, with r²SCAN, the best at each charge that the defect held. A relaxation stops, often at its first step in the second functional, once it is predicted to gain under 4 meV more in the first or 8 meV in the second, and that gain is counted. One that runs out of steps may have up to 50 meV left. The size correction (after Kumagai and Oba) uses a static permittivity of 9.8 to 15.9 by axis.", "Only its likeliest places were calculated, so a lower one may have been missed. Only the nearest neighbours are listed, so longer bonds may be left out.", "The remaining notes are on the crystal's structure and ground state.", "Tm is calculated as trivalent, with its 4f electrons held in the core, so their moment and levels are left out. Its PAW file is pslibrary's, regenerated with an added f projector that was set by agreement with VASP.", "Tm's empty 4f level may really lie below the conduction band, and narrow the gap.", "The gap in r²SCAN is usually too narrow, unless a real 4f level lies inside it."], "caution": "Some of these results are doubtful; see the notes after them.", "structure": {"cell": {"a": 3.413, "c": 19.455}, "sites": [["Rb", "3a", 0, 0, 0], ["Tm", "3b", 0, 0, 0.5], ["O", "6c", 0, 0, 0.2244]], "relaxed_in": "r²SCAN", "starting_structure": "a measured one from the Crystallography Open Database"}, "values": {"host_band_gap_eV": 5.16, "stable_charges": [1, 0], "transition_levels": [{"charges": "+1/0", "above_valence_band_eV": null, "below_conduction_band_eV": null}]}, "ground_state": {"method": "r²SCAN", "program": "our DFT code", "energy_above_hull_meV_per_atom": 0, "magnetic_order_without_4f_moments": "none"}, "notes_on_the_results": {"notes": ["VASP then ran HSE06 on two of the defect's structures and on the perfect cell, with the atoms held. Those are the states that were stable in r²SCAN or might become so, and the hybrid hasn't tested any other charge. The valence-band top is the perfect cell's highest level, moved by r²SCAN's step from its k-point to the true top, and the gap of 5.2 eV is HSE06's by our DFT code. The 4f electrons of Tm are held in the core, so any band edge, level or trapping that they would bring is left out.", "A carrier is widely spread in the hybrid. In so small a cell its exchange with itself and the size correction then make its level too deep, so that isn't settled.", "As the Fermi level rises through the gap, the defect's charge goes from +1 to 0. (+1/0) isn't settled, and came out 5.04 eV above the valence-band top and 0.12 eV below the conduction-band bottom. No negative state was found to be stable in the gap.", "Counting from the valence-band top, the study from r²SCAN's energies, in the same gap, has (+1/0) shallow, about 0.041 eV from the conduction-band bottom by a hydrogen-like model.", "At a charge of +1, it has 4 O at 2.53 to 2.67 Å, 3 Rb at 2.75 to 2.79 Å and 1 Tm at 2.92 Å, and 3 Rb atoms have moved 0.6 to 0.8 Å away from it. At a charge of 0, with one unpaired electron, it has 4 O at 2.55 to 2.71 Å, 3 Rb at 2.74 Å and 1 Tm at 2.92 Å, and 3 Rb atoms have moved 0.6 to 0.8 Å away from it.", "At a charge of 0 a carrier has a wide orbital, which in so small a cell gains up to 0.17 eV too much by exchange with itself, so it may be bound that much less.", "HSE06 often makes so wide a gap too narrow, by a few tenths of an eV or, in the widest, by over 2 eV, so levels may lie further from one edge or both than is given, and one just inside the true gap may be missed.", "Another form of this crystal is 2 meV per atom lower, so this one may be unstable to a distortion that this supercell can't hold."], "on_the_method": {"known_error": "This sort of defect wasn't checked systematically, but donors' levels deeper than 0.1 eV were 0.3 eV from measured ones on average, and anion vacancies' 0.5 eV."}}, "run_times": {"this_property": ["Our DFT code, r²SCAN single point (4 atoms, 196 k-points): 5 s on 4 vCPUs (Intel Xeon).", "Our DFT code, HSE06 single point with band energies (4 atoms, 100 k-points, bands at 1 k-point): 30 s on 16 vCPUs (Intel Xeon).", "Our DFT code, r²SCAN single point with band energies (4 atoms, 432 k-points, bands at 4 k-points): 6 s on 4 vCPUs (Intel Xeon).", "Our DFT code, r²SCAN DFPT Γ-point phonons, permittivity and Born charges with their ground state (4 atoms, 196 k-points, 256-point k-mesh for the field's response in a reduced basis, 672-point k-mesh for the sum of the electric susceptibility): 2.7 min on 4 vCPUs (Intel Xeon).", "pydefect, finite-size charge corrections, 7 runs: 2 to 3 s each on 4 vCPUs, summing to 15 s.", "Its runs, timed or not, include those on the perfect crystal, and the semilocal search for the defect's structures."]}}